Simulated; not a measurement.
{"formula": "LaMgPH2", "space_group": "P4mm", "property": "spin–orbit splittings at the band edges", "method": {"name": "r²SCAN with spin–orbit coupling", "program": "dft", "known_error": "In our tests on 11 semiconductors with no atom heavier than tellurium, r²SCAN's split-off energies were typically 5% under the measured ones (in Carrier and Wei, arXiv:cond-mat/0403409), while its gaps are usually too narrow, and its spin splittings have had only one test against measurement (Sakano et al., arXiv:1205.3005)."}, "notes": ["The bands, and so the gap, were made self-consistent with spin–orbit coupling, with no atom moved.", "Coordinates of k are in the reciprocal axes of the conventional cell.", "The remaining notes are on the crystal's structure and ground state.", "The gap in r²SCAN is typically 20 to 30% too narrow, by our tests."], "values": {"r²SCAN_gap_without_the_coupling_eV": 1.34, "r²SCAN_gap_with_the_coupling_eV": 1.27, "valence_top_at": "Γ", "conduction_bottom_at": "near k = (0.5, 0.15, 0)", "valence_spin_splitting_meV": 0, "valence_spin_splitting_coefficient_α_eV_Å": 0.05, "conduction_spin_splitting_meV": 34}, "structure": {"cell": {"a": 4.027, "c": 5.356}, "sites": [["La", "1a", 0, 0, 0], ["Mg", "1b", 0.5, 0.5, 0.3844], ["P", "1b", 0.5, 0.5, 0.8561], ["H", "2c", 0.5, 0, 0.3025]], "relaxed_in": "r²SCAN", "starting_structure": "a calculated one from the Alexandria database"}, "ground_state": {"method": "r²SCAN", "program": "dft", "energy_above_hull_meV_per_atom": 74, "magnetic_order": "none"}, "notes_on_the_results": {"notes": ["Without the coupling, neither edge is a threefold level that lies clear of the other bands, so no split-off energy is given.", "Spins at the valence edge: the band's two branches lie within 1 meV of each other. Near Γ they part by 2αk, with a linear coefficient α of 0.05 eV Å across [0 0 1] and next to nothing along it. The two branches carry next to no spin.", "Spins at the conduction edge: the band's two branches lie 34 meV apart. The edge is a valley away from the k-points at which time reversal makes them meet, so it has no linear coefficient. Of such points the band comes nearest to the edge at X, 96 meV higher, near which its branches part by 2αk, with α of 0.10 eV Å along [0 1 0] and next to nothing across it."]}, "run_times": {"this_property": ["r²SCAN+SOC single point with band energies (5 atoms, 96 k-points, with a search for the band edges over many further k-points): 10 s on 16 vCPUs (Intel Xeon)."]}}